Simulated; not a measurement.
{"formula": "CaTa2O3(PO4)2", "space_group": "C2/c", "property": "dielectric response", "method": {"name": "r²SCAN perturbation theory, at 0 K", "program": "dft", "known_error": "In our tests against measurements, in r²SCAN, electronic permittivities under 5, in transition metals' compounds, were typically 10% off (4 crystals), and static ones under 20 were 4% off (85, mostly measured at room temperature)."}, "notes": ["The indices and the reflectance, at normal incidence, hold well below the gap and above the vibrations, and the polarisability is by Clausius and Mossotti's relation. A single permittivity is a mean over directions, and the single index and the reflectance follow from the mean electronic permittivity. The principal indices are listed lowest first, and the birefringence is their spread.", "Tensors have x along a and y in the plane of a and b, and a Born tensor is that of the atom at its site's listed position, with a row for each direction of the field. An element's sites are numbered in the structure's order.", "The listed frequencies are harmonic, at Γ and transverse, with each degenerate set given once. Stability away from Γ wasn't calculated.", "The values leave out spin–orbit coupling.", "The remaining notes are on the crystal's structure and ground state.", "In a wide-gap oxide of Ti, V, Nb, Ta, Mo or W, the gap in r²SCAN is typically 0 to 15% below the measured edge of absorption, by our tests."], "values": {"static_permittivity": 15.3, "electronic_permittivity": 3.52, "ionic_permittivity": 11.8, "refractive_index": 1.88, "principal_refractive_indices": [1.845, 1.881, 1.905], "birefringence": 0.061, "reflectance_below_the_gap": 0.093, "electronic_polarisability_Å3_per_formula_unit": 23.0, "static_permittivity_tensor": [[14.8, 0, -1.2], [0, 12.6, 0], [-1.2, 0, 18.4]], "electronic_permittivity_tensor": [[3.55, 0, -0.03], [0, 3.4, 0], [-0.03, 0, 3.62]], "born_charges_e": [{"site": "Ca", "mean": 2.63, "tensor": [[2.52, 0, 0.13], [0, 2.99, 0], [0.01, 0, 2.38]]}, {"site": "Ta", "mean": 7.11, "tensor": [[7.11, 0.13, -0.44], [-1.03, 6.48, -0.95], [0.07, 0.78, 7.73]]}, {"site": "P", "mean": 4.48, "tensor": [[4.72, -0.79, 0.31], [-0.54, 4.31, 0.09], [-0.28, -0.33, 4.43]]}, {"site": "O1", "mean": -2.78, "tensor": [[-5.58, 0, 0.31], [0, -1.58, 0], [-0.08, 0, -1.19]]}, {"site": "O2", "mean": -1.91, "tensor": [[-1.95, -0.57, -0.45], [-0.63, -2.17, -0.26], [-0.25, -0.08, -1.63]]}, {"site": "O3", "mean": -2.76, "tensor": [[-0.99, -0.19, 0.18], [-0.2, -3.19, 2.08], [0.21, 2.9, -4.12]]}, {"site": "O4", "mean": -2.24, "tensor": [[-1.55, 0.42, 0.75], [0.16, -2.3, -1.05], [0.53, -1.18, -2.88]]}, {"site": "O5", "mean": -2.27, "tensor": [[-1.27, 0.4, -0.46], [0.24, -2.55, 1.69], [-0.17, 1.54, -2.99]]}, {"site": "O6", "mean": -2.32, "tensor": [[-4.55, 0.66, -0.11], [1.25, -1.28, 0.11], [-0.07, 0.05, -1.14]]}], "infrared_active_frequencies_cm-1": [94, 124, 125, 146, 162, 179, 183, 192, 208, 216, 217, 227, 237, 239, 248, 277, 277, 290, 309, 315, 330, 349, 377, 400, 409, 425, 440, 458, 541, 546, 570, 584, 622, 631, 652, 715, 830, 975, 976, 1037, 1044, 1091, 1092, 1131, 1134], "permittivity_that_each_adds": [0.42, 0.28, 0.51, 0.03, 0.46, 0.06, 0.16, 1.98, 0.23, 1.56, 0.44, 0.8, 0.02, 0.1, 0.92, 0.07, 0.72, 0.03, 0.03, 0.17, 0.01, 0.4, 0.09, 0.07, 0.11, 0.02, 0.0, 0.02, 0.07, 0.01, 0.0, 0.0, 0.03, 0.05, 0.54, 0.5, 0.4, 0.0, 0.19, 0.01, 0.04, 0.04, 0.12, 0.04, 0.03], "other_optical_frequencies_cm-1": [62, 66, 77, 112, 114, 122, 142, 148, 155, 169, 174, 180, 204, 209, 235, 238, 247, 256, 275, 288, 297, 305, 317, 346, 350, 400, 419, 440, 447, 451, 453, 556, 558, 573, 591, 614, 626, 649, 659, 918, 968, 975, 979, 980, 1062, 1068, 1126, 1185], "highest_polar_longitudinal_frequency_cm-1": 1214}, "structure": {"cell": {"a": 14.969, "b": 10.793, "c": 5.225, "beta": 93.75}, "sites": [["Ca", "4e", 0, 0.1057, 0.25], ["Ta", "8f", 0.1245, 0.3795, 0.2329], ["P", "8f", 0.1482, 0.1671, 0.7431], ["O", "4e", 0, 0.3319, 0.25], ["O", "8f", 0.0841, 0.0689, 0.6352], ["O", "8f", 0.1117, 0.4756, 0.9268], ["O", "8f", 0.1199, 0.2154, 0.0045], ["O", "8f", 0.1502, 0.2743, 0.5491], ["O", "8f", 0.244, 0.1149, 0.7868]], "relaxed_in": "r²SCAN", "starting_structure": "a guess, made by putting other elements into another crystal's structure, and relaxing or resizing it with learned potentials"}, "ground_state": {"method": "r²SCAN", "program": "dft", "energy_above_hull_meV_per_atom": 0, "magnetic_order": "none"}, "notes_on_the_results": {"notes": ["Of the 11.8 that the ions add to the mean permittivity, 1.98 comes from the vibration at 192 cm⁻¹ (kinetic energy 46% O, 34% Ta and 16% Ca) and 1.56 from that at 216 cm⁻¹ (71% O and 18% Ta). The lowest vibration that adds 0.1 or more is at 94 cm⁻¹ (37% O, 36% Ca and 22% Ta), and adds 0.42. The polar vibrations' mean frequency, weighted by what each adds and taken over inverse squares, is 205 cm⁻¹.", "The lowest optical vibration's kinetic energy is 73% Ta and 23% O, and the highest one's 59% O and 40% P.", "The structure's symmetry forbids piezoelectricity."]}, "run_times": {"this_property": ["r²SCAN DFPT Γ-point phonons, permittivity and Born charges with their ground state (32 atoms, 30 k-points, further k-points of its own for the field's response): 99 s on 16 vCPUs (Intel Xeon)."]}}